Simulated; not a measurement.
{"formula": "CaMoO3", "space_group": "P2_1/c", "property": "band gap", "method": {"name": "HSE06, without phonons or spin–orbit coupling", "program": "dft", "known_error": "In our one test on a magnet of a 4d or 5d metal HSE06's gap was about 2 eV wider than the measured one, and in 44 magnetic insulators of 3d metals it missed by 0.7 eV on average."}, "notes": ["Those differ slightly, which adds to the error of any difference between the runs, and can by itself fail a check.", "An atomic sphere holds only a third to three quarters of a 4d or 5d ion's spin.", "Coordinates of k are in the reciprocal axes of the conventional cell.", "The remaining notes are on the crystal's structure and ground state.", "The gap in r²SCAN+U may be too narrow, but a U on Mo or W can also open a gap in a crystal that is really a metal.", "r²SCAN+U can choose the wrong magnetic order, or give one to a crystal that really has none."], "caution": "Some of these results are doubtful; see the notes after them.", "values": {"band_gap_eV": 1.38, "gap_type": "direct", "valence_top_at": "zone-boundary point k = (0, 0.5, 0.5)", "conduction_bottom_at": "zone-boundary point k = (0, 0.5, 0.5)", "least_direct_gap_eV": 1.38, "sizes_of_the_largest_moments_within_atomic_spheres_μB": {"Mo": 1.01}}, "structure": {"cell": {"a": 7.711, "b": 5.466, "c": 5.692, "beta": 89.97}, "sites": [["Ca", "4e", 0.2502, 0.0164, 0.4458], ["Mo", "2a", 0, 0, 0], ["Mo", "2b", 0.5, 0, 0], ["O", "4e", 0.0486, 0.2037, 0.6957], ["O", "4e", 0.2503, 0.5951, 0.5308], ["O", "4e", 0.4482, 0.1933, 0.709]], "relaxed_in": "r²SCAN+U (U = 2.7 eV on Mo)", "starting_structure": "a calculated one from the Alexandria database"}, "ground_state": {"method": "r²SCAN+U", "program": "dft", "energy_above_hull_meV_per_atom": 0, "band_gap_eV": 1.18, "magnetic_order": "antiferromagnetic"}, "notes_on_the_results": {"notes": ["The valence bands are as high at the zone-boundary point k = (0.5, 0.5, 0.5), to within 0.01 eV.", "The conduction bands are as low at Γ, to within 0.01 eV.", "HSE06 can hold up moments and open a false gap in a compound of a 4d or 5d metal that is really a metal, as many ruthenates and molybdates are.", "The remaining notes are on the crystal's structure and ground state.", "The crystal's structure is within 0.1 Å of space group Pnma."]}, "run_times": {"this_property": ["HSE06 single point with band energies (20 atoms, 36 k-points, bands at 4 k-points, spin-polarised): 79 s on 16 vCPUs (AMD EPYC).", "PBEsol+U single point, 2 runs (20 atoms, 12 k-points, spin-polarised): 7 s each on 4 vCPUs (Intel Xeon).", "PBEsol+U search for the lowest filling of the orbitals (20 atoms, 12 k-points, spin-polarised, light settings): 39 s on 4 vCPUs (Intel Xeon).", "HSE06 single point with band energies (20 atoms, 36 k-points, bands at 4 k-points, spin-polarised): 6.2 min on 16 vCPUs (AMD EPYC).", "Together these used 2.1 vCPU-hours."]}}